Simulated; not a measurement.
{"formula": "BaMnMo2O8", "space_group": "R-3", "property": "relaxed structure and formation energy", "method": {"name": "r²SCAN+U (U = 1.7 eV on Mn and 2.7 eV on Mo)", "program": "dft", "known_error": "On oxides and halides with a U in our tests, it missed measured formation enthalpies by 0.03 eV per atom and volumes by 1% on average. Its competing phases and elements may have used any of our builds. Put on one zero, their energies agreed within 0.13 meV per atom in nine of ten, but about one magnetic run in fifty ended in another state."}, "notes": ["A learned potential took the relaxation's first steps, and DFT finished it. No distortion of lower symmetry was looked for, except any that an order of spins or orbitals brings, so the crystal may be unstable against one.", "The hull is built from a list of measured and predicted phases of these elements, in the same method. Most of those were relaxed by a learned potential and then loosely by DFT, which in a few left the potential's cell as it was.", "The energies of the metals with a U, and of O₂, F₂ and Cl₂, each have a shift that is fitted to measured formation enthalpies.", "A label such as O1 counts that element's sites, in the structure's order.", "The formation energy is relative to bcc Ba, Mn's fitted energy, Mo's fitted energy and O₂'s fitted energy.", "Our list of phases has no other structure of this formula, so none was compared.", "Its gap is called direct or indirect in the zone of the magnetic cell, which is twice as large as the crystal's primitive cell and folds its bands.", "In our tests on oxides of divalent Mn or Ni, the gap in r²SCAN with a U was mostly too narrow, by up to 1.8 eV.", "r²SCAN+U can choose the wrong magnetic order, or give one to a crystal that really has none."], "values": {"formation_energy_eV_per_atom": -2.286, "energy_above_hull_meV_per_atom": 81, "band_gap_eV": 2.97, "gap_is_direct": false, "least_direct_gap_eV": 2.99, "density_g_per_cm3": 4.79, "volume_Å3_per_atom": 14.8, "magnetic_order": "antiferromagnetic", "kind_of_order_is_decided_in_this_method": true, "net_moment_μB_per_formula_unit": 0.0, "dimensions_of_bonding": 3, "is_polar": false, "nearest_neighbours_Å": {"Mo–O": 1.76, "Mn–O": 2.16, "Ba–O": 3.03}, "neighbours": {"Ba": "12 O (6 at 3.03 and 6 at 3.06 Å) [BaO₁₂ cuboctahedron]", "Mn": "6 O at 2.16 Å [MnO₆ octahedron]", "Mo": "4 O (1 at 1.76 and 3 at 1.78 Å) [MoO₄ tetrahedron, angles 105 to 114°]", "O1": "1 Mo at 1.76 Å and 3 Ba at 3.06 Å", "O2": "1 Mo at 1.78 Å, 1 Mn at 2.16 Å (Mo–O–Mn 124°) and 1 Ba at 3.03 Å"}, "shortest_distances_of_other_pairs_Å": {"Mn–Mo": 3.48, "Ba–Mo": 3.64}, "lowest_mixture_of_other_formulas": [{"formula": "BaMoO4", "space_group": "I4_1/a", "share_of_atoms": 0.5, "formation_energy_eV_per_atom": -2.666, "structure_is_from": "the Materials Project"}, {"formula": "MnMoO4", "space_group": "P2/c", "share_of_atoms": 0.5, "formation_energy_eV_per_atom": -2.067, "structure_is_from": "the Materials Project"}], "energy_above_that_mixture_meV_per_atom": 81}, "structure": {"cell": {"a": 5.277, "c": 22.092}, "sites": [["Ba", "3a", 0, 0, 0], ["Mn", "3b", 0, 0, 0.5], ["Mo", "6c", 0, 0, 0.243], ["O", "6c", 0, 0, 0.3227], ["O", "18f", 0.0015, 0.3263, 0.2228]], "relaxed_in": "r²SCAN+U (U = 1.7 eV on Mn and 2.7 eV on Mo)", "before_relaxation": {"source": "a calculated one from the Alexandria database", "space_group": "R-3", "cell": {"a": 5.368, "c": 22.669}, "sites": [["Ba", "3a", 0, 0, 0], ["Mn", "3b", 0, 0, 0.5], ["Mo", "6c", 0, 0, 0.243], ["O", "6c", 0, 0, 0.3219], ["O", "18f", 0.0054, 0.3276, 0.2227]]}}, "notes_on_the_results": {"notes": ["Through its 12 O, Ba shares edges with 6 Ba and 6 Mo, and corners with 6 Mn. Through its 6 O, Mn shares corners with 6 Ba and 6 Mo. Through its 4 O, Mo shares edges with 3 Ba, and corners with 3 Mn.", "The MnMoO₄ in the mixture lies 17 meV per atom below a measured form, which is in space group C2/m (COD 1527061).", "Occupations of the d shells' natural orbitals, out of 1 for each spin, with U = 1.7 eV on Mn and 2.7 eV on Mo: Mn, majority 0.99 × 3, 0.97 × 2 and minority 0.09 × 2, 0.03 × 3; Mo, 0.42, 0.41, 0.40 × 2, 0.39 in both spins."]}, "run_times": {"relaxation_and_ground_state": ["The learned potential PET-OMat, first guess at the structure, which DFT may not use (12 atoms): 12 s on 4 vCPUs (AMD EPYC).", "r²SCAN+U single point, 5 runs (12 atoms, spin-polarised): from 7 s (64 k-points, light settings) to 12 s (98 k-points, light settings) on 4 vCPUs (AMD EPYC), summing to 45 s.", "r²SCAN+U single point, 6 runs (spin-polarised): from 7 s (24 atoms, 49 k-points, light settings) to 27 s (24 atoms, 128 k-points) on 16 vCPUs (AMD EPYC), summing to 74 s.", "r²SCAN+U relaxation (12 atoms, 49 k-points, spin-polarised, 6 steps): 8 s on 16 vCPUs (AMD EPYC).", "r²SCAN+U single point with band energies, 2 runs (24 atoms, 128 k-points, spin-polarised): 27 s (bands at 29 k-points) and 60 s (bands at 110 k-points) on 16 vCPUs (AMD EPYC).", "Together these used 49 vCPU-minutes."]}}